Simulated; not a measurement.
{"formula": "RbAgPtCl6", "space_group": "P312", "property": "spin–orbit splittings at the band edges", "method": {"name": "r²SCAN with spin–orbit coupling", "program": "dft", "known_error": "In our tests on 11 semiconductors with no atom heavier than tellurium, r²SCAN's split-off energies were typically 5% under the measured ones (in Carrier and Wei, arXiv:cond-mat/0403409), while its gaps are usually too narrow, and its spin splittings have had only one test against measurement (Sakano et al., arXiv:1205.3005)."}, "notes": ["The bands, and so the gap, were made self-consistent with spin–orbit coupling, with no atom moved.", "Coordinates of k are in the reciprocal axes of the conventional cell.", "The remaining notes are on the crystal's structure and ground state.", "r²SCAN+rVV10 puts Cu's and Ag's filled d levels too high, so such a compound's gap is typically 1 to 2 eV too narrow, and can close."], "structure": {"cell": {"a": 6.709, "c": 6.82}, "sites": [["Rb", "1a", 0, 0, 0], ["Ag", "1d", "1/3", "2/3", 0.5], ["Pt", "1f", "2/3", "1/3", 0.5], ["Cl", "6l", 0.3892, 0.0446, 0.6976]], "relaxed_in": "r²SCAN+rVV10", "starting_structure": "a calculated one from the Alexandria database"}, "values": {"r²SCAN_gap_without_the_coupling_eV": 1.52, "r²SCAN_gap_with_the_coupling_eV": 1.53, "valence_top_at": "near k = (0.33, 0.33, 0.17)", "conduction_bottom_at": "near k = (0.67, −0.33, 0.24)", "valence_spin_splitting_meV": 5, "conduction_spin_splitting_meV": 4}, "ground_state": {"method": "r²SCAN+rVV10", "program": "dft", "energy_above_hull_meV_per_atom": 87, "magnetic_order": "none"}, "notes_on_the_results": {"notes": ["Without the coupling, neither edge is a threefold level that lies clear of the other bands, so no split-off energy is given.", "Spins at the valence edge: the band's two branches lie 4.9 meV apart. The edge is a valley away from the k-points at which time reversal makes them meet, so it has no linear coefficient. Of such points the band comes nearest to the edge at A, 5.5 meV lower, near which its branches part by 2αk, with α of 0.08 eV Å along [0 0 1] and 0.05 across it.", "Spins at the conduction edge: the band's two branches lie 4.0 meV apart. The edge is a valley away from the k-points at which time reversal makes them meet, so it has no linear coefficient. Of such points the band comes nearest to the edge at L, 19 meV higher, near which its branches part by 2αk, with α of 0.05 eV Å along [0 3 −2], under 0.05 along [0 2 3], and next to nothing at right angles to both."]}, "run_times": {"this_property": ["r²SCAN single point, 2 runs (9 atoms): 13 s (4×4×4 k-mesh) and 17 s (150 k-points) on 4 vCPUs (Intel Xeon).", "r²SCAN single point with band energies, 2 runs (9 atoms, 4×4×4 k-mesh): 17 s (bands at 25 k-points) and 22 s (bands at 36 k-points) on 4 vCPUs (Intel Xeon).", "r²SCAN+SOC single point with band energies (9 atoms, 4×4×4 k-mesh, with a search for the band edges over many further k-points): 28 s on 16 vCPUs (Intel Xeon).", "Together these used 12 vCPU-minutes."]}}